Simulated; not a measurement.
{"formula": "Au4Sn5Bi", "space_group": "Immm", "property": "Mössbauer parameters", "of": {"nucleus": "197Au"}, "method": {"name": "r²SCAN", "program": "dft", "known_error": "Those of linear gold(I) were 11 to 38% too small, and those of square-planar gold(III) up to 1.9 mm/s off, most of all where the measured one is near zero. These runs use the DFT code's usual PAW data, as the ground state did."}, "notes": ["The hyperfine field rests on the calculated magnetic order, leaves out its orbital and dipolar parts, which can be as large, and isn't given as a value. It has hardly been tested at this nucleus, and may be several times off.", "Spin–orbit coupling is left out, which can move the gradients at and beside Au, Sn and Bi. In our tests it moved some heavy elements' by next to nothing, and Bi's in Bi₂Se₃ by over half.", "The gradients are those of the magnetic state, whose order, uneven filling of the orbitals or slight distortion can give a site a gradient or an asymmetry that the structure's symmetry forbids.", "The line was fitted to shifts from −1.47 to +2.45 mm/s, so one outside that range may be further off."], "caution": "The crystal's structure or ground state is in some doubt; see the notes after the results.", "values": {"sites": {"Au1": {"isomer_shift_mm_per_s": null, "quadrupole_splitting_mm_per_s": 1.41, "Vzz_1e21_V_per_m2": 12.2, "asymmetry": 0.73, "Vzz_axis": "along b", "contact_hyperfine_field_T": null}, "Au2": {"isomer_shift_mm_per_s": null, "quadrupole_splitting_mm_per_s": 1.4, "Vzz_1e21_V_per_m2": 12.5, "asymmetry": 0.58, "Vzz_axis": "along c", "contact_hyperfine_field_T": null}}}, "structure": {"cell": {"a": 4.413, "b": 7.51, "c": 15.747}, "sites": [["Au", "4g", 0, 0.2563, 0], ["Au", "4i", 0, 0, 0.2915], ["Sn", "2c", 0.5, 0.5, 0], ["Sn", "8l", 0, 0.2812, 0.1733], ["Bi", "2b", 0, 0.5, 0.5]], "relaxed_in": "r²SCAN", "starting_structure": "a calculated one from the Alexandria database"}, "ground_state": {"method": "r²SCAN", "program": "dft", "energy_above_hull_meV_per_atom": 97, "magnetic_order": "antiferromagnetic"}, "notes_on_the_results": {"notes": ["The parameters are for atoms at rest. Velocities are for the γ ray of 77.3 keV. The splitting has the sign of eQVzz, for the ground level's tabulated quadrupole moment Q of +547 mb (Stone, IAEA, INDC(NDS)-0833, 2021). A site's number counts its element's sites in the structure's order.", "At Au1 the isomer shift comes out as +3.88 mm/s.", "At Au1 the calculation gives a contact hyperfine field of size 8.8 T.", "At Au2 the isomer shift comes out as +3.71 mm/s.", "At Au2 the calculation gives a contact hyperfine field of size 0.8 T.", "By Löwdin's projections in the DFT code, Au1's d orbitals hold 9.62 electrons, and dxy + dx²−y² − (dxz + dyz)/2 − dz² is −0.05, with z along the axis of Vzz; Au2's d orbitals hold 9.60 electrons, and dxy + dx²−y² − (dxz + dyz)/2 − dz² is −0.05, with z along the axis of Vzz. These counts move charge from anions to cations, so they compare only between sites with like neighbours, and to about 0.03 electron. A positive imbalance makes Vzz more positive, but uneven p orbitals, which aren't counted, often outweigh it.", "The isomer shift is against a source in Pt, from the density at the nucleus by a straight line that is fitted to the measured shifts of 12 sites. It misses those by nearly a fifth of their range, so the shift isn't given as a value.", "The remaining notes are on the crystal's structure and ground state.", "The crystal's relaxation began in space group C2/m with 10 atoms in the primitive cell, and ended within 0.03 Å of the higher symmetry of space group Immm.", "DFT often gives a metal weak moments that the real one lacks, so this one's may not be real.", "We don't give the band gap with spin–orbit coupling, which is in doubt."]}, "run_times": {"this_property": ["r²SCAN single point with electric field gradients, 3 runs (20 atoms, 432 k-points, spin-polarised): 4.2 to 7.3 min each on 16 vCPUs (Intel Xeon), summing to 19 min.", "r²SCAN search for the lowest filling of the orbitals with electric field gradients (20 atoms, 432 k-points, spin-polarised): 5.1 min on 16 vCPUs (Intel Xeon).", "r²SCAN single point with electric field gradients on a coarser k-mesh as a check, 3 runs (20 atoms, 225 k-points, spin-polarised): 68 s to 4.3 min each on 16 vCPUs (Intel Xeon), summing to 9.0 min.", "r²SCAN search for the lowest filling of the orbitals with electric field gradients on a coarser k-mesh as a check (20 atoms, 225 k-points, spin-polarised): 3.9 min on 16 vCPUs (Intel Xeon).", "r²SCAN single point (20 atoms, 216 k-points, spin-polarised): 86 s on 16 vCPUs (AMD EPYC).", "Together these used 10 vCPU-hours."]}}